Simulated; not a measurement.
{"formula": "Hf2Bi", "space_group": "I4/mmm", "property": "Bader charges", "method": {"name": "r²SCAN, with Bader's analysis of the density", "program": "our DFT code", "known_error": "In our tests on over 100 crystals, our DFT code's and VASP's mean charges of an element differed by 0.01 e in the median, and by about 0.3 e at most, in perchlorates, where our DFT code's match a calculation with all the electrons."}, "notes": ["A Bader charge is not an oxidation state: in a salt it's usually smaller, and in an alloy it also counts how the atoms share the space.", "Our own script averages the atoms' charges, and gives any maximum of the density on a bond between two like atoms of a non-metal or metalloid to those atoms.", "Electrons between the atoms, as in an electride, count as an atom's unless the density has a maximum there.", "The values leave out spin–orbit coupling."], "caution": "The crystal's structure or ground state is in some doubt; see the notes after the results.", "structure": {"cell": {"a": 3.753, "c": 9.719}, "sites": [["Hf", "4e", 0, 0, 0.3352], ["Bi", "2a", 0, 0, 0]], "relaxed_in": "r²SCAN", "starting_structure": "a calculated one from the Open Quantum Materials Database"}, "values": {"mean_charges_e": {"Hf": 0.57, "Bi": -1.14}, "mean_basin_volumes_Å3": {"Hf": 19.9, "Bi": 28.6}}, "ground_state": {"method": "r²SCAN", "program": "our DFT code", "energy_above_hull_meV_per_atom": 43, "magnetic_order": "ferromagnetic", "kind_of_order_is_decided_in_this_method": false}, "notes_on_the_results": {"notes": ["The remaining notes are on the crystal's structure and ground state.", "The crystal lies 43 meV per atom above another structure of this formula, one from the Materials Project in space group C2/m.", "The magnetic order is undecided, since the lowest states are too close to rank with confidence. DFT often gives a metal weak moments that the real one lacks, so this one's may not be real."]}, "run_times": {"this_property": ["Our DFT code, r²SCAN single point with Bader charges (3 atoms, 3,087 k-points, spin-polarised): 2.1 min on 4 vCPUs (Intel Xeon)."]}}